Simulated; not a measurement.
{"formula": "C8H12CuN6O8", "space_group": "P2_1/c", "property": "magnetic ground state among collinear orders", "method": {"name": "r²SCAN+rVV10", "program": "dft", "known_error": "On insulators without a U in our tests, it told rightly whether a magnet has a net moment or is an antiferromagnet in 124 of 135, missed measured ordered moments by 0.4 μB on average, and gave an order to 9 of 22 that really have none. Its competing phases and elements may have used any of our builds. Put on one zero, their energies agreed within 0.13 meV per atom in nine of ten, but about one magnetic run in fifty ended in another state."}, "notes": ["The moments are spins alone, and a site's is that within a sphere whose radius is about 0.4 of its atom's shortest bond.", "A label such as O1 counts that element's sites, in the structure's order.", "Without a U, the gap in r²SCAN+rVV10 of a compound with moments on an open d shell can be several times too narrow."], "caution": "Some of these results are doubtful; see the notes after them.", "structure": {"cell": {"a": 7.215, "b": 13.98, "c": 7.082, "beta": 115.58}, "sites": [["Cu", "2a", 0, 0, 0], ["C", "4e", 0.029, 0.1967, 0.8875], ["C", "4e", 0.3133, 0.2168, 0.4331], ["C", "4e", 0.3406, 0.1194, 0.0216], ["C", "4e", 0.4362, 0.2031, 0.0082], ["O", "4e", 0.1311, 0.5759, 0.3572], ["O", "4e", 0.2452, 0.0187, 0.6012], ["O", "4e", 0.2657, 0.6316, 0.0331], ["O", "4e", 0.2905, 0.522, 0.8277], ["N", "4e", 0.1096, 0.2207, 0.3693], ["N", "4e", 0.1374, 0.1168, 0.9636], ["N", "4e", 0.2673, 0.5457, 0.9871], ["H", "4e", 0.0398, 0.6273, 0.2642], ["H", "4e", 0.1351, 0.6927, 0.6608], ["H", "4e", 0.1746, 0.5387, 0.2629], ["H", "4e", 0.3762, 0.1475, 0.4242], ["H", "4e", 0.4249, 0.0538, 0.084], ["H", "4e", 0.4, 0.7053, 0.4432]], "relaxed_in": "r²SCAN+rVV10", "starting_structure": "a measured one from the Crystallography Open Database"}, "values": {"magnetic_order": "antiferromagnetic", "kind_of_order_is_decided_in_this_method": false, "net_moment_μB_per_formula_unit": 0.0, "site_moments_μB": {"Cu": [0.69, -0.69], "O1": [0.04, -0.04], "N2": [0.05, -0.05]}, "list_of_orders": [{"order": "spins opposed in none of the Cu–Cu pairs at 7.08 Å, all at 7.21 Å and all at 7.84 Å", "energy_meV_per_magnetic_atom": -0.1}, {"order": "the ground state's order (spins opposed in none of the Cu–Cu pairs at 7.08 Å, none at 7.21 Å and all at 7.84 Å)", "energy_meV_per_magnetic_atom": -0.1}, {"order": "spins opposed in none of the Cu–Cu pairs at 7.08 Å, all at 7.21 Å and half at 7.84 Å", "energy_meV_per_magnetic_atom": -0.1}, {"order": "spins opposed in none of the Cu–Cu pairs at 7.08 Å, none at 7.21 Å and half at 7.84 Å", "energy_meV_per_magnetic_atom": -0.1}, {"order": "spins opposed in all of the Cu–Cu pairs at 7.08 Å, all at 7.21 Å and half at 7.84 Å", "energy_meV_per_magnetic_atom": -0.1}, {"order": "parallel spins", "energy_meV_per_magnetic_atom": 0}]}, "ground_state": {"method": "r²SCAN+rVV10", "program": "dft", "energy_above_hull_meV_per_atom": 413}, "notes_on_the_results": {"notes": ["By their coarse meshes of k-points, the list's energies can be several meV off.", "Its volume ends 7% smaller than in the measured structure from which it began. The calculation leaves out thermal and zero-point expansion.", "The magnetic order is undecided, since the lowest states are too close to rank with confidence. One of them has a net moment of 1.0 μB per formula unit, and the values are for another. Spins are parallel out to 7.62 Å, and opposed in all of the Cu–Cu pairs at 7.84 Å and in all at 9.56 Å. The spins form alternating (010) layers, 7.0 Å apart. With its spins parallel, the net moment is 1.00 μB per formula unit, which counts the spin outside the spheres too. The spins lie 7.1 Å or more apart and hardly couple, so they would be paramagnetic at all but the lowest temperatures.", "This is the lowest state found from nine collinear starts. The list's distances and energies, per Cu, are from rougher runs with fewer k-points, on the structure relaxed from parallel spins. With the full k-points, and relaxed only where that promised a gain, this state lies 0.1 meV per Cu below parallel spins. Relaxing this order promised next to no gain, so its structure is the one to which the parallel start relaxed. The gap depends on the order: in r²SCAN+rVV10 and on the same k-points, another state, with a net moment of 1.0 μB per formula unit, has a gap that is 0.06 eV narrower. The list leaves out further states, from 0.0 up."]}}